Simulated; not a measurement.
{"material": "amorphous Ti₇₀Ni₃₀", "family": "amorphous metals", "design": {"base": "Ti", "second": "Ni", "second_percent": 30, "third": null, "third_percent": 0, "fourth": null, "fourth_percent": 0}, "nominal_atomic_percent": {"Ni": 30.0, "Ti": 70.0}, "method": "One cell of this glass, which learned potentials quenched from the melt and DFT then relaxed. One cell's values scatter about the glass's. So fast a quench leaves more disorder than a real glass has, and the composition may really crystallise or unmix. VASP then calculated the cells in r²SCAN at one k-point, without spin. A cell counts as relaxed if no force is over 0.15 eV/Å. For the moduli, our DFT code relaxed the atoms of this cell further, to a tolerance of 0.01 eV/Å, in r²SCAN at one k-point, at VASP's volume and with spin treated as in VASP. No atom moved by more than 0.04 Å. Our DFT code then relaxed the atoms again under each of six strains, at ±1%. A cell gives no moduli if an atom then moves by over 0.15 Å. One k-point is coarse for a metal, so a finer mesh could move the moduli either way. The moduli are Voigt's averages, an upper bound. Neighbours are counted within the mean of their solid-angle shells, and their means are over the atoms. The mean bond length averages each kind of bond's median. The formation energy is from the elements' crystals and molecules, whose runs had their own cutoff and k-meshes, with no correction.", "check_against_measurements": {"summary": "Against measurements on amorphous metals, this method's mean error, and its root-mean-square error in a change, were: density 3% high and 9% (31 cases); Young's modulus 9% low and 17% (58 cases, and 2 with no value). Over amorphous materials of all sorts, they were 1% high and 2% for 50 bond lengths, and 1% high and 13% for 53 coordination numbers. No formation energy or thermal conductivity was compared. Magnetisations were compared almost only for alloys rich in Fe, Co and Ni. The spins start parallel, so a dilute alloy can keep a moment here and really be no ferromagnet, as Co₄₅Y₅₅ did, with 0.12 T. Moduli for which DFT relaxed the atoms under strain, as here, weren't compared with measurements. In those that were, a learned potential proposed how the atoms shift, which relaxes them less fully, and so gives stiffer values. So this record's method is probably further below measured moduli, on average, than that comparison shows.", "properties": {"density": {"bar": "missed, with an error in a change of 9%, against a bar of 5.5% and 80% for predicting no change", "least_change_taken_as_resolved": "10%"}, "Young's modulus": {"bar": "unchecked", "least_change_taken_as_resolved": "22%"}}}, "atoms_in_the_cell": {"Ni": 30, "Ti": 70}, "density_g_per_cm3": 5.616, "youngs_modulus_gpa": 85.643, "mean_coordination": 12.36, "mean_bond_length_angstrom": 2.779, "formation_energy_ev_per_atom": -0.156, "bulk_modulus_gpa": 133.849, "shear_modulus_gpa": 30.733, "failures": [], "structure_from_the_learned_potential": {"cubic_cell_side_angstrom": 11.5, "positions_angstrom": {"Ni": [[4.23, 2.771, 2.484], [5.692, 4.195, 8.989], [6.997, 4.758, 5.921], [10.327, 10.909, 1.273], [7.847, 3.576, 10.785], [9.646, 2.821, 9.105], [7.262, 1.523, 0.413], [7.8, 4.788, 3.501], [11.267, 0.437, 3.261], [9.042, 3.351, 1.534], [8.504, 10.453, 5.976], [2.41, 7.402, 10.942], [7.85, 11.19, 10.019], [8.773, 5.808, 10.176], [11.43, 6.826, 6.763], [9.03, 6.986, 3.485], [0.48, 11.223, 9.603], [0.787, 9.237, 0.241], [7.422, 0.241, 4.123], [2.397, 8.699, 3.976], [4.921, 1.805, 8.786], [0.546, 2.237, 4.749], [5.298, 9.818, 1.241], [10.901, 9.841, 4.924], [1.106, 5.898, 9.358], [6.098, 5.994, 2.166], [7.576, 6.899, 7.081], [5.956, 9.389, 10.226], [4.183, 7.667, 5.532], [3.668, 0.63, 0.905]], "Ti": [[9.988, 3.433, 3.852], [7.08, 8.153, 2.013], [5.009, 5.882, 6.983], [10.348, 4.192, 11.107], [10.844, 9.788, 7.384], [6.346, 5.43, 11.131], [6.73, 6.9, 4.584], [6.032, 9.796, 3.993], [5.368, 3.027, 6.718], [0.579, 9.742, 2.729], [2.259, 5.914, 7.247], [0.469, 2.199, 10.053], [2.199, 1.392, 3.104], [8.547, 5.798, 1.258], [9.01, 9.84, 3.487], [9.786, 7.324, 8.517], [4.949, 2.973, 10.996], [2.941, 0.979, 9.83], [3.347, 10.331, 2.497], [3.827, 5.707, 9.798], [5.537, 0.168, 10.969], [3.149, 9.863, 10.818], [7.377, 2.617, 4.701], [6.05, 8.81, 6.664], [2.766, 3.469, 8.527], [4.787, 1.381, 4.561], [11.021, 4.622, 8.22], [1.835, 4.229, 2.91], [9.94, 0.756, 5.299], [6.274, 7.193, 9.077], [4.007, 5.19, 1.285], [7.883, 10.479, 0.873], [5.843, 0.671, 2.224], [4.949, 10.81, 8.453], [1.465, 5.009, 0.074], [0.61, 1.868, 7.273], [2.452, 2.651, 0.588], [7.933, 4.682, 8.267], [10.192, 9.786, 10.335], [9.532, 2.99, 6.595], [1.086, 0.18, 0.536], [11.3, 7.362, 4.264], [0.374, 4.545, 5.538], [1.721, 7.271, 1.798], [9.042, 8.211, 5.873], [1.367, 11.256, 5.247], [4.783, 7.661, 0.072], [2.839, 3.413, 5.479], [7.25, 1.887, 9.116], [11.458, 2.455, 1.667], [9.731, 0.554, 8.341], [9.313, 5.507, 5.643], [9.9, 8.345, 1.492], [1.054, 8.354, 9.105], [3.779, 8.216, 8.365], [5.015, 4.553, 4.108], [1.643, 8.513, 6.278], [8.115, 8.042, 10.866], [6.64, 0.363, 6.508], [4.41, 7.635, 3.008], [2.071, 10.631, 7.892], [3.306, 1.18, 6.837], [2.522, 6.195, 4.532], [9.581, 1.271, 11.183], [11.036, 6.966, 11.131], [8.06, 9.592, 8.318], [11.035, 5.537, 2.122], [8.897, 1.111, 2.479], [6.547, 3.496, 1.756], [3.886, 10.203, 5.673]]}}, "structure_relaxed_by_dft": {"cubic_cell_side_angstrom": 11.476, "positions_angstrom": {"Ni": [[4.134, 2.795, 2.546], [5.764, 4.203, 9.0], [7.026, 4.659, 6.02], [10.275, 10.837, 1.269], [7.789, 3.586, 10.843], [9.601, 2.816, 9.13], [7.243, 1.54, 0.474], [7.676, 4.753, 3.6], [11.267, 0.361, 3.307], [8.935, 3.263, 1.599], [8.514, 10.377, 5.858], [2.445, 7.414, 10.741], [7.741, 11.184, 10.014], [8.821, 5.847, 10.34], [11.379, 6.776, 6.783], [9.031, 6.94, 3.5], [0.43, 11.168, 9.647], [0.762, 9.275, 0.147], [7.423, 0.245, 4.096], [2.127, 8.703, 4.02], [4.9, 1.847, 8.854], [0.463, 2.277, 4.721], [5.232, 9.824, 1.2], [10.98, 9.7, 4.884], [1.463, 6.216, 8.863], [6.029, 5.908, 2.201], [7.581, 6.875, 7.061], [5.85, 9.417, 10.133], [4.144, 7.617, 5.483], [3.649, 0.659, 0.966]], "Ti": [[9.988, 3.549, 3.854], [6.977, 8.036, 1.888], [5.166, 5.958, 6.968], [10.307, 4.109, 11.175], [10.788, 9.817, 7.372], [6.354, 5.458, 11.189], [6.793, 6.9, 4.558], [6.112, 9.775, 3.916], [5.285, 3.039, 6.761], [0.503, 9.687, 2.62], [2.558, 5.736, 6.851], [0.425, 2.163, 10.013], [2.211, 1.311, 3.105], [8.577, 5.699, 1.455], [8.986, 9.62, 3.459], [9.748, 7.335, 8.541], [4.892, 2.994, 11.066], [2.916, 0.964, 9.847], [3.339, 10.307, 2.563], [3.913, 5.638, 9.695], [5.507, 0.203, 10.958], [3.132, 9.858, 10.912], [7.383, 2.612, 4.756], [6.037, 8.839, 6.687], [2.694, 3.456, 8.473], [4.797, 1.321, 4.583], [11.276, 4.604, 8.495], [1.866, 4.058, 3.033], [9.938, 0.732, 5.341], [6.248, 7.222, 9.078], [3.841, 5.297, 1.364], [7.834, 10.43, 0.913], [5.824, 0.688, 2.235], [4.927, 10.844, 8.403], [1.482, 5.006, 11.141], [0.553, 1.924, 7.237], [2.343, 2.656, 0.611], [8.006, 4.811, 8.396], [10.077, 9.801, 10.306], [9.52, 3.042, 6.659], [1.029, 0.215, 0.558], [11.28, 7.195, 4.196], [0.412, 4.56, 5.663], [1.823, 7.433, 1.551], [9.125, 8.147, 5.895], [1.401, 11.209, 5.184], [4.737, 7.643, 0.043], [2.816, 3.207, 5.486], [7.234, 1.922, 9.121], [11.406, 2.44, 1.774], [9.677, 0.588, 8.301], [9.306, 5.515, 5.674], [9.824, 8.236, 1.326], [1.046, 8.547, 9.097], [3.761, 8.169, 8.335], [4.912, 4.587, 4.183], [1.574, 8.406, 6.353], [7.953, 8.098, 10.805], [6.726, 0.364, 6.555], [4.409, 7.759, 3.026], [1.916, 10.725, 7.819], [3.288, 1.122, 6.85], [2.521, 6.273, 4.146], [9.506, 1.218, 11.183], [11.13, 6.88, 10.972], [8.069, 9.662, 8.261], [11.301, 5.489, 1.968], [8.926, 1.037, 2.548], [6.455, 3.473, 1.873], [3.899, 10.066, 5.558]]}}, "run_times": ["tight r²SCAN relaxation in our DFT code, 6 runs (100 atoms): 45 to 131 s each on 16 vCPUs (AMD EPYC).", "r²SCAN relaxations in our DFT code at a strain of each sign, 27 runs (100 atoms): 71 to 310 s each on 16 vCPUs (AMD EPYC, Intel Xeon)."]}